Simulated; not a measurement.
{"subject": "A step of wet etching: the Sc–O bond of ScF₂(H₂O)–OSc(OH)₂(H₂O), attacked in water by H₃O⁺ (hydrolysis), with 3 further water molecules", "context": "The cluster is a free molecule that stands for one site of Sc₂O₃, with no lattice to hold it. A metal starts with at most four neighbours here, fewer than it has in many solids, and so may react far more easily than its film. Its levels include its uptake of water, which is taken to be fast, so they aren't like for like with a nonmetal's. It can take up only the case's own few waters, which it shares with any second metal, so it may still have too few. The etchant is met in acid baths. Clusters and etchants are crossed systematically, so this needn't be a workable etch, and one step's rate isn't a film's etch rate.", "cluster_smiles": "[OH][Sc]([OH])(<-[OH2])[O:2][Sc:1](<-[OH2])([F])[F]", "etchant_smiles": "[OH3+:3]", "numbered_atoms": "1 is the centre, 2 leaves it, and 3 or an atom like it attacks. Protons on N, O, S and halogens are free to move, so the names are of the starting forms.", "total_charge": 1, "method": {"search": "A learned potential (OrbMol-v2), with a correction for the solvent that we fitted to DFT, searched at random for the complexes, intermediates and saddles, with protons passing directly or by way of the other molecules. It kept only paths on which the named etchant breaks the named bond, though a water may bind the centre too, and which leave the cluster's other bonds whole. So an attack by another of the molecules, on another bond or on a capping group may be faster. It also left out structures with a further bridge to a metal, which can be much lower. Most of that search ran on a quicker network that we taught to copy the potential, which then refined the lowest. A second search tried more of the waters on each metal, and other ways of sharing them and their protons, at the minima and saddles of the likelier paths, and a third did so again at those that then seemed to decide the barrier. DFT converged those that seemed clearly lower, and ωB97M-V chose among them. B3LYP-D4 binds each of a metal's ligands about 10 kJ/mol more weakly than ωB97M-V. That, and its liking for H₃O⁺, were then allowed for in choosing those forms, the paths and the side wells. All structures are closed shells, so no path by way of radicals, or of the solid's own electrons and holes, was searched.", "structures_and_vibrations": "B3LYP-D4 in PySCF, in a C-PCM continuum of water with SMD's radii (but at least 2 Å for metals), then converged the lowest candidates, followed each saddle downhill to both its ends by relaxations in short steps, and gave the vibrations, by differences of its forces. Its basis is def2-SVP on H to F, and def2-TZVP on heavier atoms without the main groups' f functions, with diffuse functions on N, chalcogens and halogens. Every structure, vibration and energy here is from DFT or beyond. ", "energies": "Final energies are single points by PySCF, in the def2-TZVPD basis with density fitting, in SMD's continuum of water at 25 °C, with SMD18's radii for Br and I and at least 2 Å for each metal. Elements past Kr have def2's scalar-relativistic core potentials, and there is no other relativity, no spin–orbit coupling and no counterpoise correction. The second continuum is C-PCM, with 1.2 times the van der Waals radii (1.32 Å for H, and at least 2.4 Å for metals) and no surface tensions. The values in a vacuum are on the same structures. There most ions with two or more negative charges don't bind their last electrons, which only the basis holds in. CCSD(T) is a composite estimate of its basis limit in a vacuum, with ωB97M-V's solvation energy added: Hartree–Fock in quadruple zeta, MP2's correlation extrapolated from triple and quadruple zeta (both by PySCF), and Psi4's DLPNO-CCSD(T) less its local MP2 in triple zeta, with its normal cut-offs, but for a tight one on pairs and looser ones on triples. The bases are jun-cc-pV(n+d)Z for H, B to F and Al to Cl, cc-pwCVnZ for the d block, and aug-cc-pwCVnZ less its highest diffuse shell for the heavier p block, with core potentials from Cu on. The d block's outer cores and the heavier p block's d shells are correlated, and other cores are frozen. On 14 small reactions of ours, the local approximation was 0.014 eV (0.6% of their mean size) from canonical CCSD(T) on average, and at most 0.04 eV (3%), and bound every complex a little too weakly.", "charges_and_bond_orders": "Charges, Wiberg's bond orders (both in intrinsic atomic orbitals) and frontier levels are ωB97M-V's in SMD. Atoms are numbered by their lines in that point's own structure, and angles are in degrees.", "free_energies": "A free energy adds to each method's energy the zero-point and thermal terms of a rigid rotor and harmonic oscillator, with Grimme's free-rotor entropy for soft modes, at 1 mol/L. Each state is the lowest arrangement that was found for it, with no symmetry number or entropy of conformers, so values are for one bond. Changes of conformer and of hydrogen bonds, the moves of protons away from an intermediate's centre or within the reactants' and products' complexes, and a metal's uptake of water are all taken to be fast.", "barriers_and_rates": "The barrier is the largest rise in free energy along the path, from the separate reactants, their complex, or any intermediate that is reached before that rise's top. B3LYP-D4, with estimated thermal terms, judges which minima off the path are so reached. But where such a minimum seemed deep enough to raise the barrier, and its way in lay within about 30 kJ/mol of that top, ωB97M-V at 25 °C settles it for all methods. Every method's barrier is along the path that is lowest by ωB97M-V, which needn't be its own lowest. Rates are Eyring's, with no tunnelling or recrossing. The continuum is that of pure water at 25 °C at every temperature, which is a rough stand-in for a hot or concentrated bath, and its own entropy is counted in the energy. Bringing molecules together costs a gas's entropy here, so a barrier from the separate reactants probably grows too fast with temperature, by roughly 15 kJ/mol in 100 K, and these rates give no reliable activation energy."}, "known_errors": "These calculations missed their check against measurements, in every method. On 31 measured rates of molecules in water, ωB97M-V's barriers are 13 kJ/mol (17%) off on average, which is over a hundredfold in rate. It orders 49 of 53 clearly different pairs of molecules' rates rightly, but its differences are about as far off as the measured ones are large. Against 19 etch rates of Si, Ge and their compounds, each taken as one site's barrier, it's 27 kJ/mol (30%) off, and orders only 16 of 21 clear pairs rightly, so it doesn't predict selectivities. Its 22 activation energies are 30 kJ/mol (51%) too low on average. No molecule tested an oxidation, fluoride's attack on Si, or any bond of Si or Ge but Si–O, and nothing tested HfO₂, ZrO₂, a low-k film or any III–V compound but AlN. For metals, ωB97M-V's barriers are 15 kJ/mol (29%) too low on average for eight exchanges on dissolved Al and Ga. Against nine etch rates of metals' oxides they are 44 (54%) too low, and order only 8 of 14 clear pairs rightly. Water's own path also runs in such a bath, so a barrier above water's doesn't mean that this etchant slows the step. In our own tests, three new searches in place of the one, with an earlier and less thorough way of following them up, moved 102 barriers by 4 kJ/mol (6%) on average, 13 of them by over 10, and by at most 26. Converging and vibrating the structures again in a triple-zeta basis on every atom moved 21 smaller cases' barriers by 1.2 kJ/mol (1.4%) on average, and by at most 4. The forces leave out the grid's response. Adding it, on a finer grid, moved 34 structures' free energies by 0.3 kJ/mol on average (0.4% of a typical barrier), and by at most 3.", "separate_reactants": {"about": "The zero of every level is the cluster alone at 1 mol/L, and the etchant together with its waters at 1 mol/L, each in the continuum. The cluster's form has OH(Sc) and OH(Sc)(Sc) in place of the named form's O(Sc)(Sc) and OH₂(Sc), since none was found that is clearly lower by ωB97M-V. Its metal has taken up no more water there, so the other levels include any that it then binds.", "cluster": {"centre": "Sc6", "centre's_charge": 1.57, "centre's_neighbours": [{"atoms": "Sc6–O5", "group": "OH(Sc), which leaves", "length_ang": 2.05, "bond_order": 0.5, "charge": -0.85, "hydrogen_bonds_accepted": 0}, {"atoms": "Sc6–O7", "group": "OH", "length_ang": 1.986, "bond_order": 0.64, "charge": -0.88, "hydrogen_bonds_accepted": 1, "angle_from_the_leaving_atom": 102}, {"atoms": "Sc6–F8", "group": "F", "length_ang": 1.91, "bond_order": 0.67, "charge": -0.62, "hydrogen_bonds_accepted": 0, "angle_from_the_leaving_atom": 111}, {"atoms": "Sc6–F9", "group": "F", "length_ang": 1.916, "bond_order": 0.65, "charge": -0.62, "hydrogen_bonds_accepted": 0, "angle_from_the_leaving_atom": 110}], "highest_filled_eV": -11.01, "lowest_empty_eV": 0.459, "imaginary_modes_counted_as_real_per_cm": ["22i"]}, "etchant_with_its_waters": {"molecules": "H₃O⁺ + 3 H₂O", "highest_filled_eV": -12.24, "imaginary_modes_counted_as_real_per_cm": ["30i"]}}, "mechanism": "hydrolysis, in which the metal's uptake of water isn't counted as a step of its own", "lowest_path_found": [{"point": "the reactants' complex", "molecules": "Sc₂H₁₅O₉F₂⁺", "free_energy_at_25_C_kJ_per_mol": {"ωB97M-V": -136.3, "PBE0-D3(BJ)": -105.2, "r²SCAN-D4": -122.9, "LC-ωPBE-D3(BJ)": -120.9, "ωB97M-V in C-PCM": -173.9}, "energy_without_thermal_terms_by_ωB97M-V_kJ_per_mol": -209.9, "centre": "Sc6", "centre's_charge": 1.44, "centre's_neighbours": [{"atoms": "Sc6–O5", "group": "OH(Sc), which leaves", "length_ang": 2.131, "bond_order": 0.4, "charge": -0.84, "hydrogen_bonds_accepted": 0}, {"atoms": "Sc6–F8", "group": "F", "length_ang": 1.939, "bond_order": 0.63, "charge": -0.63, "hydrogen_bonds_accepted": 0, "angle_from_the_leaving_atom": 94}, {"atoms": "Sc6–F9", "group": "F", "length_ang": 1.949, "bond_order": 0.62, "charge": -0.64, "hydrogen_bonds_accepted": 0, "angle_from_the_leaving_atom": 168}, {"atoms": "Sc6–O10", "group": "OH₂", "length_ang": 2.166, "bond_order": 0.37, "charge": -0.73, "hydrogen_bonds_accepted": 0, "angle_from_the_leaving_atom": 86}, {"atoms": "Sc6–O11", "group": "OH₂", "length_ang": 2.235, "bond_order": 0.31, "charge": -0.7, "hydrogen_bonds_accepted": 0, "angle_from_the_leaving_atom": 90}, {"atoms": "Sc6–O13", "group": "OH₂", "length_ang": 2.221, "bond_order": 0.3, "charge": -0.75, "hydrogen_bonds_accepted": 0, "angle_from_the_leaving_atom": 83}]}, {"point": "saddle 1", "what": "Between the two ends of its descents, Sc6–O5 breaks.", "unstable_mode_per_cm": "84i", "that_mode_mostly_changes": ["O5–Sc6"], "free_energy_at_25_C_kJ_per_mol": {"ωB97M-V": -85.9, "PBE0-D3(BJ)": -63.4, "r²SCAN-D4": -80.6, "LC-ωPBE-D3(BJ)": -73.3, "ωB97M-V in C-PCM": -114.0}, "energy_without_thermal_terms_by_ωB97M-V_kJ_per_mol": -157.6, "centre": "Sc6", "centre's_charge": 1.5, "centre's_neighbours": [{"atoms": "Sc6–O5", "group": "OH(Sc), which leaves", "length_ang": 3.095, "bond_order": 0.06, "charge": -0.84, "hydrogen_bonds_accepted": 1}, {"atoms": "Sc6–O7", "group": "OH₂", "length_ang": 2.231, "bond_order": 0.29, "charge": -0.71, "hydrogen_bonds_accepted": 0, "angle_from_the_leaving_atom": 76}, {"atoms": "Sc6–F8", "group": "F", "length_ang": 1.906, "bond_order": 0.7, "charge": -0.59, "hydrogen_bonds_accepted": 0, "angle_from_the_leaving_atom": 162}, {"atoms": "Sc6–F9", "group": "F", "length_ang": 1.969, "bond_order": 0.55, "charge": -0.59, "hydrogen_bonds_accepted": 1, "angle_from_the_leaving_atom": 87}, {"atoms": "Sc6–O11", "group": "OH₂", "length_ang": 2.188, "bond_order": 0.32, "charge": -0.76, "hydrogen_bonds_accepted": 0, "angle_from_the_leaving_atom": 54}, {"atoms": "Sc6–O13", "group": "OH", "length_ang": 1.996, "bond_order": 0.63, "charge": -0.88, "hydrogen_bonds_accepted": 1, "angle_from_the_leaving_atom": 83}], "other_imaginary_modes_counted_as_real_per_cm": ["18i"]}, {"point": "the products' complex", "molecules": "ScH₈O₄F₂⁺ + ScH₇O₅", "free_energy_at_25_C_kJ_per_mol": {"ωB97M-V": -98.8, "PBE0-D3(BJ)": -77.9, "r²SCAN-D4": -92.5, "LC-ωPBE-D3(BJ)": -86.5, "ωB97M-V in C-PCM": -126.8}, "energy_without_thermal_terms_by_ωB97M-V_kJ_per_mol": -163.4, "centre": "Sc6", "centre's_charge": 1.47, "centre's_neighbours": [{"atoms": "Sc6–O5", "group": "OH(Sc), which leaves", "length_ang": 6.456, "bond_order": 0, "charge": -0.92, "hydrogen_bonds_accepted": 0}, {"atoms": "Sc6–O7", "group": "OH₂", "length_ang": 2.158, "bond_order": 0.36, "charge": -0.74, "hydrogen_bonds_accepted": 0}, {"atoms": "Sc6–F8", "group": "F", "length_ang": 1.959, "bond_order": 0.57, "charge": -0.58, "hydrogen_bonds_accepted": 1}, {"atoms": "Sc6–F9", "group": "F", "length_ang": 1.92, "bond_order": 0.67, "charge": -0.61, "hydrogen_bonds_accepted": 0}, {"atoms": "Sc6–O10", "group": "OH₂", "length_ang": 2.132, "bond_order": 0.41, "charge": -0.73, "hydrogen_bonds_accepted": 0}, {"atoms": "Sc6–O11", "group": "OH₂", "length_ang": 2.241, "bond_order": 0.29, "charge": -0.71, "hydrogen_bonds_accepted": 0}, {"atoms": "Sc6–O13", "group": "OH₂", "length_ang": 2.224, "bond_order": 0.31, "charge": -0.7, "hydrogen_bonds_accepted": 0}]}], "barrier": {"at_25_C_kJ_per_mol": {"ωB97M-V": 50.4, "PBE0-D3(BJ)": 41.8, "r²SCAN-D4": 42.3, "LC-ωPBE-D3(BJ)": 47.6, "ωB97M-V in C-PCM": 59.9}, "range_over_the_methods_kJ_per_mol": 18.1, "that_range_as_percent_of_ωB97M-V's_barrier": 36, "by_ωB97M-V_it_runs": "from the reactants' complex to saddle 1", "its_parts_by_ωB97M-V_kJ_per_mol": {"energy_in_a_vacuum": 29.4, "the_continuum": 22.9, "zero_point_energy": -2.7, "thermal_enthalpy": -2.0, "minus_T_times_entropy": 2.9}, "the_same_rise_by_the_structures'_B3LYP-D4_kJ_per_mol": 46.4}, "rates": [{"celsius": 25, "barrier_by_ωB97M-V_kJ_per_mol": 50.4, "log10_of_the_rate_per_second_with_1_mol_per_L_of_etchant": {"ωB97M-V": 4.0, "PBE0-D3(BJ)": 5.5, "r²SCAN-D4": 5.4, "LC-ωPBE-D3(BJ)": 4.5, "ωB97M-V in C-PCM": 2.3}}, {"celsius": 80, "barrier_by_ωB97M-V_kJ_per_mol": 51.1, "log10_of_the_rate_per_second_with_1_mol_per_L_of_etchant": {"ωB97M-V": 5.3, "PBE0-D3(BJ)": 6.6, "r²SCAN-D4": 6.5, "LC-ωPBE-D3(BJ)": 5.7, "ωB97M-V in C-PCM": 3.9}}, {"celsius": 160, "barrier_by_ωB97M-V_kJ_per_mol": 52.3, "log10_of_the_rate_per_second_with_1_mol_per_L_of_etchant": {"ωB97M-V": 6.6, "PBE0-D3(BJ)": 7.7, "r²SCAN-D4": 7.6, "LC-ωPBE-D3(BJ)": 7.0, "ωB97M-V in C-PCM": 5.5}}], "net_reaction": {"about": "That bond's reaction with the neutral reagent, between separate molecules in the continuum with no explicit water, each at 1 mol/L but for water, which is pure. The form of [OH][Sc]([OH])(<-[OH2])[O][Sc](<-[OH2])([F])[F] that is used has OH(Sc) and OH(Sc)(Sc) in place of the named form's O(Sc)(Sc) and OH₂(Sc), since none was found that is clearly lower by ωB97M-V. Against eight measured equilibria, ωB97M-V's net reactions are 28 kJ/mol (109%) too favourable for the four in which HF replaces a borate's OH, and 6 (47%) off on average for the rest.", "smiles": "O + [OH][Sc]([OH])(<-[OH2])[O][Sc](<-[OH2])([F])[F] >> [OH][Sc](<-[OH2])([F])[F] + [OH][Sc]([OH])([OH])<-[OH2]", "free_energy_at_25_C_kJ_per_mol": {"ωB97M-V": 32.9, "PBE0-D3(BJ)": 39.1, "r²SCAN-D4": 36.0, "LC-ωPBE-D3(BJ)": 36.9, "CCSD(T)": 36.7, "ωB97M-V in C-PCM": 37.4}, "energy_without_thermal_terms_by_ωB97M-V_kJ_per_mol": 66.5}, "starts_in_the_search": 12238, "series": ["MF₂(H₂O)–OM(OH)₂(H₂O), in which what changes is the element M", "ScF₂(H₂O)–OSc(OH)₂(H₂O) with each etchant"], "structures_ang": {"the separate cluster": ["O -2.008 0.339 -2.004", "Sc -0.599 0.959 -0.834", "O 1.250 0.039 -1.333", "O -0.438 2.875 -0.749", "O -0.842 0.148 1.045", "Sc 0.300 -1.322 1.904", "O 1.588 -1.745 0.453", "F -0.769 -2.823 2.409", "F 1.218 -0.633 3.437", "H -2.518 0.845 -2.651", "H 2.047 0.574 -1.476", "H -1.556 0.522 1.587", "H -0.898 3.576 -1.231", "H 1.487 -0.715 -0.670", "H 1.738 -2.640 0.113"], "the reactants' complex": ["O -0.596 1.430 1.371", "Sc -1.068 -0.369 0.629", "O 0.220 -1.481 1.707", "O -1.913 -2.199 -0.417", "O 0.148 -0.142 -1.018", "Sc 2.223 0.333 -1.129", "O -2.844 0.528 -0.433", "F 2.564 -0.954 -2.540", "F 4.053 0.961 -0.897", "O 2.455 -1.020 0.547", "O 1.801 1.831 -2.732", "O -2.672 -0.839 2.123", "O 1.636 2.008 0.206", "H -0.681 1.664 2.306", "H 0.077 -2.429 1.838", "H -2.509 -2.783 0.079", "H -1.288 -2.783 -0.875", "H -3.197 0.101 -1.231", "H -2.839 1.481 -0.617", "H -0.254 -0.302 -1.884", "H 1.599 -1.252 1.068", "H 3.158 -0.860 1.194", "H 1.322 2.639 -2.486", "H 1.417 1.538 -3.574", "H -3.473 -0.292 2.160", "H -2.415 -1.006 3.044", "H 2.297 2.347 0.828", "H 0.779 1.852 0.734"], "saddle 1": ["O -0.499 2.807 1.506", "Sc -0.749 0.946 0.997", "O -1.562 -1.099 0.673", "O 1.170 0.201 1.642", "O -0.124 0.899 -0.916", "Sc 1.467 -1.668 -1.592", "O 2.482 -0.083 -2.790", "F 2.285 -3.095 -2.555", "F 0.217 -2.642 -0.424", "O -1.417 0.464 3.103", "O -0.260 -0.885 -2.683", "O -2.891 1.406 0.563", "O 2.596 -1.065 -0.062", "H -1.054 3.456 1.957", "H -0.923 -1.761 0.296", "H 1.776 -0.310 0.989", "H 1.283 -0.190 2.521", "H 2.845 0.691 -2.331", "H 2.065 0.255 -3.599", "H 0.398 1.638 -1.260", "H -1.099 1.030 3.825", "H -1.375 -0.446 3.438", "H -1.075 -1.410 -2.665", "H -0.398 -0.081 -2.056", "H -3.394 0.817 -0.024", "H -3.128 2.311 0.306", "H 3.451 -0.632 -0.204", "H -2.086 -1.557 1.346"], "the products' complex": ["O 0.763 2.065 -0.562", "Sc 0.352 1.988 1.407", "O 0.485 0.126 2.139", "O 2.522 2.426 1.729", "O -0.078 3.502 2.574", "Sc -0.954 -1.570 -1.323", "O 0.491 -1.603 0.278", "F -2.229 -0.642 -0.160", "F -2.031 -1.863 -2.886", "O -0.122 0.247 -2.067", "O 0.661 -2.730 -2.357", "O -1.768 1.637 0.982", "O -1.626 -3.538 -0.536", "H 1.569 2.472 -0.910", "H 0.011 -0.172 2.928", "H 2.833 2.557 2.640", "H 3.183 1.857 1.301", "H 0.493 -0.926 1.060", "H 1.388 -1.959 0.192", "H 0.397 4.342 2.634", "H 0.254 1.010 -1.462", "H -0.508 0.661 -2.854", "H 1.594 -2.585 -2.132", "H 0.628 -2.820 -3.323", "H -2.288 2.334 0.553", "H -1.996 0.782 0.526", "H -1.521 -3.722 0.412", "H -2.503 -3.876 -0.781"]}, "run_times": ["search by a learned potential (OrbMol-v2) plus a model of solvation (28 atoms): 669 s on 32 vCPUs (AMD EPYC).", "convergence of saddles, with the descents to their ends, by B3LYP-D4 in C-PCM water, in PySCF, 2 runs (28 atoms): 805 to 837 s each on 16 vCPUs (AMD EPYC).", "relaxation of the lowest candidates by B3LYP-D4 in C-PCM water, in PySCF, 3 runs (28 atoms): 387 to 1,003 s each on 16 vCPUs (AMD EPYC).", "search by a learned potential (OrbMol-v2) plus a model of solvation, 7 runs (13 to 28 atoms): 67 to 854 s each on 16 vCPUs (AMD EPYC, Intel Xeon).", "vibrations by B3LYP-D4 in C-PCM water, in PySCF, 3 runs (28 atoms): 707 to 812 s each on 32 vCPUs (AMD EPYC, Intel Xeon).", "def2-TZVPD single points in PySCF, in four functionals in SMD water, and in ωB97M-V also in C-PCM and a vacuum, 5 runs (28 atoms): 854 to 1,159 s each on 8 vCPUs (AMD EPYC, Intel Xeon).", "relaxation of the lowest candidates by B3LYP-D4 in C-PCM water, in PySCF, 2 runs (15 atoms): 441 to 444 s each on 8 vCPUs (AMD EPYC).", "vibrations by B3LYP-D4 in C-PCM water, in PySCF, 2 runs (15 atoms): 235 to 261 s each on 16 vCPUs (AMD EPYC).", "def2-TZVPD single points in PySCF, in four functionals in SMD water, and in ωB97M-V also in C-PCM and a vacuum, 6 runs (3 to 15 atoms): 18 to 455 s each on 4 vCPUs (AMD EPYC).", "relaxation of the lowest candidates by B3LYP-D4 in C-PCM water, in PySCF, 4 runs (3 to 13 atoms): 17 to 150 s each on 4 vCPUs (AMD EPYC).", "vibrations by B3LYP-D4 in C-PCM water, in PySCF, 4 runs (3 to 13 atoms): 7 to 149 s each on 4 vCPUs (AMD EPYC, Intel Xeon).", "search by a learned potential (OrbMol-v2) plus a model of solvation, 3 runs (3 to 10 atoms): 10 to 258 s each on 4 vCPUs (AMD EPYC)."]}